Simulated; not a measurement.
{"formula": "ZnHfF6", "space_group": "Fm-3m", "property": "relaxed structure and formation energy", "method": {"name": "r²SCAN", "program": "dft", "known_error": "On oxides and halides in our tests, it missed measured formation enthalpies by 0.07 eV per atom and volumes by 1% on average. Its competing phases and elements may have used any of our builds. Put on one zero, their energies agreed within 0.13 meV per atom in nine of ten, but about one magnetic run in fifty ended in another state."}, "notes": ["The values with spin–orbit coupling rest on a further run, with no atom moved. All the others leave it out.", "The hull is built from a list of measured and predicted phases of these elements, in the same method. Most of those were relaxed by a learned potential and then loosely by DFT, which in a few left the potential's cell as it was.", "In our tests the cohesive energies of 22 transition metals missed by 0.4 eV per atom on average, and a compound carries its elements' errors in proportion.", "The formation energy is relative to hcp Zn, hcp Hf and F₂ molecules.", "The gap of a halide in r²SCAN is typically 25 to 35% too narrow, by our tests."], "caution": "Some of these results are doubtful; see the notes after them.", "structure": {"cell": {"a": 8.029}, "sites": [["Zn", "4a", 0, 0, 0], ["Hf", "4b", 0.5, 0.5, 0.5], ["F", "24e", 0.251, 0, 0]], "relaxed_in": "r²SCAN", "before_relaxation": {"source": "a calculated one from the Open Quantum Materials Database", "space_group": "Fm-3m", "cell": {"a": 7.917}, "sites": [["Zn", "4a", 0, 0, 0], ["Hf", "4b", 0.5, 0.5, 0.5], ["F", "24e", 0.2505, 0, 0]]}}, "values": {"formation_energy_eV_per_atom": -3.505, "energy_above_hull_meV_per_atom": 14, "cohesive_energy_eV_per_atom": 5.14, "band_gap_eV": 6.89, "gap_is_direct": false, "least_direct_gap_eV": 7.59, "density_g_per_cm3": 4.59, "volume_Å3_per_atom": 16.17, "magnetic_order": "none", "formation_energy_with_spin_orbit_eV_per_atom": -3.503, "band_gap_with_spin_orbit_eV": 6.83, "least_direct_gap_with_spin_orbit_eV": 7.52, "dimensions_of_bonding": 3, "is_polar": false, "nearest_neighbours_Å": {"Hf–F": 2.0, "Zn–F": 2.02}, "neighbours": {"Zn": "6 F at 2.02 Å [ZnF₆ octahedron]", "Hf": "6 F at 2.00 Å [HfF₆ octahedron]", "F": "1 Hf at 2.00 Å and 1 Zn at 2.02 Å (Hf–F–Zn 180°)"}, "lowest_mixture_of_other_formulas": [{"formula": "HfF4", "space_group": "P4_2/m", "share_of_atoms": 0.625, "formation_energy_eV_per_atom": -4.076, "structure_is_by_analogy": true}, {"formula": "ZnF2", "space_group": "P4_2/mnm", "share_of_atoms": 0.375, "formation_energy_eV_per_atom": -2.591, "structure_is_from": "the Materials Project"}], "energy_above_that_mixture_meV_per_atom": 14}, "notes_on_the_results": {"notes": ["A learned potential took the relaxation's first steps, and DFT finished it. Its relaxation looked for no distortion of lower symmetry, except any that an order of spins or orbitals brings. A separate calculation of its harmonic phonons, in the same method, gave an imaginary mode. That may mean that the crystal would distort at 0 K. These values are for the structure as given.", "Through its 6 F, Zn shares corners with 6 Hf. Through its 6 F, Hf shares corners with 6 Zn.", "The HfF₄ in the mixture lies 6 meV per atom below a measured form, which is in space group C2/c (COD 1539700).", "Another structure of this formula, one built by analogy with a form of ZnTiF₆, in space group R-3, lies 5 meV per atom below the crystal, which counts as a tie, and its volume is about 11% smaller.", "The relaxed crystal is itself among the listed phases, one built by analogy.", "No moments survive from a start with parallel spins.", "The band gap is indirect, from L to Γ. The least direct gap lies at a point near k = (0.23, 0.04, 0). Here k is in the reciprocal axes of the conventional cell."]}, "run_times": {"relaxation_and_ground_state": ["The learned potential PET-MAD, first guess at the structure, which DFT may not use (8 atoms): 13 s on 4 vCPUs (AMD EPYC).", "r²SCAN single point, 3 runs (8 atoms): from 6 s (4×4×4 k-mesh, spin-polarised) to 9 s (7×7×7 k-mesh) on 4 vCPUs (AMD EPYC), summing to 21 s.", "r²SCAN relaxation (8 atoms, 4×4×4 k-mesh, 4 steps): 6 s on 4 vCPUs (AMD EPYC).", "r²SCAN single point with band energies, 3 runs (8 atoms, 4×4×4 k-mesh): from 5 s (bands at 33 k-points) to 7 s (bands at 19 k-points) on 4 vCPUs (AMD EPYC), summing to 19 s.", "r²SCAN+SOC single point with band energies (8 atoms, 4×4×4 k-mesh, bands at 9 k-points): 8 s on 4 vCPUs (AMD EPYC).", "Together these used 4.5 vCPU-minutes."]}}